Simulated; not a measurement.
{"formula": "ZrVB4", "space_group": "P6/mmm", "property": "plasma frequency and Fermi velocity", "method": {"name": "r²SCAN", "program": "The DFT code and BoltzTraP2 26.3.1", "known_error": "In our tests on 28 metals, its plasma frequencies missed the measured ones by 13% in the median and were mostly too high, most of all in the magnets Fe and FeSn, at 1.7 and 2.6 times the measured."}, "notes": ["BoltzTraP2 interpolated the bands from 288 irreducible k-points. The sums over the Fermi surface are at 300 K, without spin–orbit coupling. The plasma frequency is Drude's, unscreened. All electrons are taken to have one mean free path λ, which isn't calculated. Correlations that make electrons heavier are left out."], "structure": {"cell": {"a": 3.076, "c": 6.583}, "sites": [["Zr", "1a", 0, 0, 0], ["V", "1b", 0, 0, 0.5], ["B", "4h", "1/3", "2/3", 0.2731]], "relaxed_in": "r²SCAN", "starting_structure": "a calculated one from the Open Quantum Materials Database"}, "values": {"plasma_frequency_eV": 5.85, "rms_fermi_velocity_1e5_m_per_s": 6.25, "resistivity_times_mean_free_path_1e-16_ohm_m2": 9.19, "lowest_plasma_frequency_eV": 5.01, "highest_plasma_frequency_eV": 6.22, "resistivity_times_mean_free_path_along_best_axis_1e-16_ohm_m2": 8.23, "resistivity_times_mean_free_path_along_worst_axis_1e-16_ohm_m2": 12.0}, "ground_state": {"method": "r²SCAN", "program": "dft", "energy_above_hull_meV_per_atom": 46, "magnetic_order": "none"}, "notes_on_the_results": {"notes": ["The plasma frequency is 6.22 eV in the ab plane and 5.01 along c, with a root mean square of 5.85. On their own k-mesh, these sums have 0.30 states per eV and atom at the Fermi level.", "The resistivity times λ is 8.23 × 10⁻¹⁶ Ω m² in the ab plane and 12.0 along c, with a harmonic mean of 9.19."]}, "run_times": {"this_property": ["r²SCAN single point with band energies, 3 runs (6 atoms, 1,014 k-points): from 7 s (bands at 108 k-points) to 10 s (bands at 320 k-points) on 4 vCPUs (AMD EPYC), summing to 26 s.", "BoltzTraP2, band interpolation and Boltzmann transport, 2 runs (6 atoms, 3 bands): 10 s (288 irreducible k-points) and 11 s (108 irreducible k-points) on 4 vCPUs (Intel Xeon).", "Together these used 3.1 vCPU-minutes."]}}